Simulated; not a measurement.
{"formula": "MgNiPt6", "space_group": "P4/mmm", "property": "electric field gradients and quadrupole couplings", "method": {"name": "r²SCAN", "program": "our DFT code", "known_error": "These runs use our DFT code's usual PAW data, as the ground state did."}, "notes": ["The gradients are for atoms at rest. Vzz is the tensor's principal value of largest size. A coupling is the size of eQVzz/h, for the isotope's tabulated quadrupole moment Q (Stone, IAEA, INDC(NDS)-0833, 2021). A site's number counts its element's sites in the structure's order.", "Spin–orbit coupling is left out, which can move the gradients at and beside Pt. In our tests it moved some heavy elements' by next to nothing, and Bi's in Bi₂Se₃ by over half.", "The remaining notes are on the crystal's structure and ground state.", "r²SCAN can give a metal moments that are too large, or that the real one lacks, and can choose the wrong order."], "caution": "Some of these results are doubtful; see the notes after them.", "values": {"sites": {"Mg": {"Vzz_1e21_V_per_m2": 0.17, "asymmetry": 0.97, "isotope": "25Mg", "quadrupole_coupling_size_MHz": 0.838, "highest_NQR_line_MHz": 0.223}, "Ni": {"Vzz_1e21_V_per_m2": -9.06, "asymmetry": 0.18, "isotope": "61Ni", "quadrupole_coupling_size_MHz": 35.5, "highest_NQR_line_MHz": 17.8}, "Pt1": {"Vzz_1e21_V_per_m2": -8.76, "asymmetry": 0.4, "Vzz_axis": "along c"}, "Pt2": {"Vzz_1e21_V_per_m2": -4.43, "asymmetry": 0.38, "Vzz_axis": "along c"}, "Pt3": {"Vzz_1e21_V_per_m2": -7.18, "asymmetry": 0.33, "Vzz_axis": "at right angles to c"}}}, "structure": {"cell": {"a": 3.887, "c": 7.806}, "sites": [["Mg", "1a", 0, 0, 0], ["Ni", "1b", 0, 0, 0.5], ["Pt", "1c", 0.5, 0.5, 0], ["Pt", "1d", 0.5, 0.5, 0.5], ["Pt", "4i", 0, 0.5, 0.2558]], "relaxed_in": "r²SCAN", "starting_structure": "a calculated one from the Alexandria database"}, "ground_state": {"method": "r²SCAN", "program": "our DFT code", "energy_above_hull_meV_per_atom": 16, "magnetic_order": "antiferromagnetic", "kind_of_order_is_decided_in_this_method": false}, "notes_on_the_results": {"notes": ["At Pt2, a coarser mesh of k-points changes the gradient by 9%.", "At Pt3, a coarser mesh of k-points changes the gradient by 6%.", "By Löwdin's projections in our DFT code, Pt1's d orbitals hold 9.11 electrons, and dxy + dx²−y² − (dxz + dyz)/2 − dz² is +0.15, with z along the axis of Vzz; Pt2's d orbitals hold 8.98 electrons, and dxy + dx²−y² − (dxz + dyz)/2 − dz² is +0.09, with z along the axis of Vzz; Pt3's d orbitals hold 9.03 electrons, and dxy + dx²−y² − (dxz + dyz)/2 − dz² is +0.10, with z along the axis of Vzz. These counts move charge from anions to cations, so they compare only between sites with like neighbours, and to about 0.03 electron. A positive imbalance makes Vzz more positive, but uneven p orbitals, which aren't counted, often outweigh it.", "The gradient at Pt1, Pt2 and Pt3 is what is left of large parts that cancel.", "The gradient at Ni is less sure than the known error says. In our repeats of gradients over 0.3 × 10²¹ V/m² that passed our other checks, our DFT code's and VASP's sizes differed by over a quarter at 17 of 48 sites of Ni, against 4% of the sites of most other elements.", "At Mg and Ni, a coarser mesh of k-points may change the gradient by up to a quarter, or by 0.04 × 10²¹ V/m² where it is small.", "We haven't compared a gradient at Pt1, Pt2 and Pt3 with measurement, so the known error doesn't cover it.", "The gradients are those of the magnetic state, whose order, uneven filling of the orbitals or slight distortion can give a site a gradient or an asymmetry that the structure's symmetry forbids. Where it makes a site's atoms differ, the largest is given. Vzz runs from −7.18 to −5.74 at Pt3. An NQR line leaves out the hyperfine field of that order, which would split it.", "Where the asymmetry is near 1, Vzz's sign and axis say little.", "The remaining notes are on the crystal's structure and ground state.", "The magnetic order is undecided, since the lowest states are too close to rank with confidence.", "In its magnetic order, a distortion strains the crystal by up to 0.4% and shifts atoms by up to 0.02 Å, which is averaged out in the structure that is given."]}, "run_times": {"this_property": ["Our DFT code, r²SCAN single point with electric field gradients (32 atoms, 300 k-points, spin-polarised): 8.0 min on 16 vCPUs (Intel Xeon).", "Our DFT code, r²SCAN single point with electric field gradients on a coarser k-mesh as a check (32 atoms, 144 k-points, spin-polarised): 5.8 min on 16 vCPUs (Intel Xeon).", "Our DFT code, r²SCAN single point (32 atoms, 512 k-points, spin-polarised): 9.9 min on 16 vCPUs (AMD EPYC).", "Together these used 6.3 vCPU-hours."]}}